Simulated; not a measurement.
{"formula": "Bi2ZnB2O7", "space_group": "Pba2", "property": "electric field gradients and quadrupole couplings", "method": {"name": "r²SCAN", "program": "dft", "known_error": "In our tests on 74 crystals, 83 quadrupole couplings of various elements lay typically 10% from the measured ones, and within 25% four times in five, though small ones can be far off."}, "notes": ["The gradients are for atoms at rest. Vzz is the tensor's principal value of largest size. A coupling is the size of eQVzz/h, for the isotope's tabulated quadrupole moment Q (Stone, IAEA, INDC(NDS)-0833, 2021, and for Bi arXiv:2503.19488). A site's number counts its element's sites in the structure's order. The gradients are calculated with harder PAW data than usual, which can change the gradients at elements other than Bi by about a tenth.", "Spin–orbit coupling is left out, which can move the gradients at and beside Bi. In our tests it moved some heavy elements' by next to nothing, and Bi's in Bi₂Se₃ by over half.", "The remaining notes are on the crystal's structure and ground state.", "With spin–orbit coupling a gap in r²SCAN is usually too narrow, so it needn't be nearer the real one than the gap without."], "caution": "Some of these results are doubtful; see the notes after them.", "values": {"sites": {"Bi1": {"Vzz_1e21_V_per_m2": -42.3, "asymmetry": 0.39, "Vzz_axis": "at 37° to its shortest bond (to O)", "isotope": "209Bi", "quadrupole_coupling_size_MHz": 432, "highest_NQR_line_MHz": 71.1}, "Bi2": {"Vzz_1e21_V_per_m2": -40.9, "asymmetry": 0.28, "Vzz_axis": "at 28° to its shortest bond (to O)", "isotope": "209Bi", "quadrupole_coupling_size_MHz": 417, "highest_NQR_line_MHz": 69.1}, "Zn": {"Vzz_1e21_V_per_m2": 2.09, "asymmetry": 1.0, "isotope": "67Zn", "quadrupole_coupling_size_MHz": 6.16, "highest_NQR_line_MHz": 1.63}, "B1": {"Vzz_1e21_V_per_m2": -0.31, "asymmetry": 0.65, "isotope": "11B", "quadrupole_coupling_size_MHz": 0.306, "highest_NQR_line_MHz": 0.164}, "B2": {"Vzz_1e21_V_per_m2": 3.11, "asymmetry": 0.44, "isotope": "11B", "quadrupole_coupling_size_MHz": 3.05, "highest_NQR_line_MHz": 1.58}, "O1": {"Vzz_1e21_V_per_m2": 7.7, "asymmetry": 0.14, "isotope": "17O", "quadrupole_coupling_size_MHz": 4.76, "highest_NQR_line_MHz": 1.42}, "O2": {"Vzz_1e21_V_per_m2": 9.75, "asymmetry": 0.42, "isotope": "17O", "quadrupole_coupling_size_MHz": 6.04, "highest_NQR_line_MHz": 1.75}, "O3": {"Vzz_1e21_V_per_m2": -6.62, "asymmetry": 0.82, "isotope": "17O", "quadrupole_coupling_size_MHz": 4.1, "highest_NQR_line_MHz": 1.12}, "O4": {"Vzz_1e21_V_per_m2": -7.6, "asymmetry": 0.47, "isotope": "17O", "quadrupole_coupling_size_MHz": 4.71, "highest_NQR_line_MHz": 1.36}, "O5": {"Vzz_1e21_V_per_m2": -6.26, "asymmetry": 0.42, "isotope": "17O", "quadrupole_coupling_size_MHz": 3.88, "highest_NQR_line_MHz": 1.13}, "O6": {"Vzz_1e21_V_per_m2": 4.35, "asymmetry": 0.42, "isotope": "17O", "quadrupole_coupling_size_MHz": 2.69, "highest_NQR_line_MHz": 0.781}, "O7": {"Vzz_1e21_V_per_m2": -7.68, "asymmetry": 0.26, "isotope": "17O", "quadrupole_coupling_size_MHz": 4.75, "highest_NQR_line_MHz": 1.41}, "O8": {"Vzz_1e21_V_per_m2": -7.8, "asymmetry": 0.75, "isotope": "17O", "quadrupole_coupling_size_MHz": 4.83, "highest_NQR_line_MHz": 1.33}}}, "structure": {"cell": {"a": 10.832, "b": 11.007, "c": 4.903}, "sites": [["Bi", "4c", 0.0155, 0.1873, 0], ["Bi", "4c", 0.1801, 0.5326, -0.0025], ["Zn", "4c", 0.241, 0.2597, 0.5087], ["B", "4c", 0.0151, 0.6271, 0.4552], ["B", "4c", 0.1158, 0.9801, 0.495], ["O", "2a", 0, 0, 0.6196], ["O", "2b", 0, 0.5, 0.3651], ["O", "4c", 0.0214, 0.6411, 0.751], ["O", "4c", 0.086, 0.298, 0.3315], ["O", "4c", 0.1306, 0.672, 0.3134], ["O", "4c", 0.1346, 0.0233, 0.2399], ["O", "4c", 0.198, 0.9157, 0.6429], ["O", "4c", 0.2, 0.175, 0.8421]], "relaxed_in": "r²SCAN", "starting_structure": "a measured one from the Crystallography Open Database"}, "ground_state": {"method": "r²SCAN", "program": "dft", "energy_above_hull_meV_per_atom": 0, "magnetic_order": "none"}, "notes_on_the_results": {"notes": ["By Löwdin's projections, Bi1's p orbital along the axis of Vzz holds 0.61 electrons, and the two across it 0.49 each on average; Bi2's p orbital along the axis of Vzz holds 0.59 electrons, and the two across it 0.48 each on average. These counts move charge from anions to cations, so they compare only between sites with like neighbours, and to about 0.03 electron. In our tests an imbalance of under 0.2 electron followed the gradient poorly.", "Where the asymmetry is near 1, Vzz's sign and axis say little.", "The remaining notes are on the crystal's structure and ground state.", "The ground state's band edges weren't searched for again with spin–orbit coupling, so its gap with that may be too wide.", "Without spin–orbit coupling, a wide gap in r²SCAN of an oxide of Bi is typically within about 10% of the measured edge of absorption."]}, "run_times": {"this_property": ["r²SCAN single point with electric field gradients (48 atoms, 72 k-points, 800 eV cutoff): 76 s on 16 vCPUs (AMD EPYC).", "r²SCAN single point (48 atoms, 72 k-points): 50 s on 16 vCPUs (AMD EPYC).", "Together these used 34 vCPU-minutes."]}}